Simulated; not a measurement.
{"formula": "C24H28Co2", "space_group": "P-1", "property": "band gap and magnetic moments under pressure", "method": {"name": "r²SCAN+rVV10, from cells of slightly less and more volume with the shape and atoms relaxed, at 0 K", "program": "dft", "known_error": "In our tests of r²SCAN on nine mostly stiff crystals without moments, the gap's dE/d ln V was on average 1.0 eV from the measured one and its dE/dP 7 meV per GPa, though a soft crystal's error per GPa can be many times that, and those tests say nothing of a magnet's slopes."}, "notes": ["Its molecules, chains or layers are only weakly bound to one another, so the modulus, and any slope per GPa, is rough.", "The remaining notes are on the crystal's structure and ground state.", "Without a U, the gap in r²SCAN+rVV10 of a compound with moments on an open d shell can be several times too narrow.", "r²SCAN+rVV10 can choose the wrong magnetic order, or give one to a crystal that really has none."], "caution": "Some of these results are doubtful; see the notes after them.", "structure": {"cell": {"a": 7.834, "b": 8.002, "c": 9.041, "alpha": 68.48, "beta": 83.83, "gamma": 62.23}, "sites": [["Co", "2i", 0.1112, 0.106, 0.2807], ["C", "2i", 0.0049, 0.903, 0.3481], ["C", "2i", 0.0507, 0.8995, 0.4999], ["C", "2i", 0.0691, 0.7217, 0.304], ["C", "2i", 0.1399, 0.8937, 0.7392], ["C", "2i", 0.1621, 0.7677, 0.6509], ["C", "2i", 0.1944, 0.3248, 0.1461], ["C", "2i", 0.2472, 0.1849, 0.0678], ["C", "2i", 0.2521, 0.8273, 0.891], ["C", "2i", 0.3041, 0.5495, 0.6941], ["C", "2i", 0.2916, 0.2166, 0.3035], ["C", "2i", 0.3672, 0.989, 0.1791], ["C", "2i", 0.4005, 0.0091, 0.3232], ["H", "2i", 0.0151, 0.36, 0.6399], ["H", "2i", 0.0523, 0.7628, 0.1755], ["H", "2i", 0.1, 0.4856, 0.0957], ["H", "2i", 0.1694, 0.9206, 0.9614], ["H", "2i", 0.2009, 0.2186, 0.9476], ["H", "2i", 0.2212, 0.6159, 0.3428], ["H", "2i", 0.2494, 0.4681, 0.655], ["H", "2i", 0.2899, 0.67, 0.9646], ["H", "2i", 0.2786, 0.2825, 0.3916], ["H", "2i", 0.3389, 0.4745, 0.8228], ["H", "2i", 0.3869, 0.839, 0.8675], ["H", "2i", 0.4397, 0.5322, 0.6378], ["H", "2i", 0.4269, 0.8494, 0.1568], ["H", "2i", 0.485, 0.8874, 0.4298]], "relaxed_in": "r²SCAN+rVV10", "starting_structure": "a measured one from the Crystallography Open Database"}, "values": {"gap_slope_with_pressure_meV_per_GPa": -4.4, "gap_slope_with_log_volume_eV": 0.05, "least_direct_gap_slope_with_log_volume_eV": 0.09, "log_moment_slope_with_log_volume": null, "hydrostatic_bulk_modulus_GPa": 10.9}, "ground_state": {"method": "r²SCAN+rVV10", "program": "dft", "energy_above_hull_meV_per_atom": 156, "band_gap_eV": 1.22, "magnetic_order": "antiferromagnetic"}, "notes_on_the_results": {"notes": ["With 2% less and more volume (steps of 0.02 in ln V), and the shape and atoms relaxed, in the same magnetic order, the pressure changes by +0.24 and −0.19 GPa, which is a bulk modulus of 10.9 GPa. Each 1% of volume changes a by 0.33%, b by 0.30% and c by 0.35%, and the angles too.", "The r²SCAN+rVV10 gap changes by −1 meV when squeezed and by +1 meV when stretched, so dE/d ln V is 0.05 eV and dE/dP is −4.4 meV per GPa.", "The least direct gap changes by −2 meV when squeezed and by +2 meV when stretched, so its dE/d ln V is 0.09 eV and its dE/dP is −8.0 meV per GPa.", "The moments are too weak for a slope, at 0.033 μB per atom. From the squeezed cell to the stretched one, the integral of the spin density's size is 0.033, 0.033 and 0.033 μB per atom.", "A slope of under 1 eV in the volume is within the method's error, so even its sign is unsure.", "The remaining notes are on the crystal's structure and ground state.", "Its volume ends 5% smaller than in the measured structure from which it began. The calculation leaves out thermal and zero-point expansion."]}, "run_times": {"this_property": ["r²SCAN+rVV10 relaxation in a fixed cell, 11 runs (54 atoms, 100 k-points, spin-polarised): from 2.3 min (1 step) to 14 min (8 steps) on 16 vCPUs (Intel Xeon), summing to 74 min.", "r²SCAN+rVV10 single point with band energies, 3 runs (54 atoms, 100 k-points, bands at 56 k-points, spin-polarised): 2.1 to 3.6 min each on 16 vCPUs (Intel Xeon), summing to 8.8 min.", "Together these used 22 vCPU-hours."]}}